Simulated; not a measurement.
{"subject": "A step of wet etching: the Si–Si bond of Si(GeH₃)₂(OH)–SiH₃, attacked in water by HF, with 3 further water molecules", "context": "The cluster is a free molecule that stands for one site of SiGe, with no lattice to hold it. The etchant is met in dilute HF. Clusters and etchants are crossed systematically, so this needn't be a workable etch, and one step's rate isn't a film's etch rate.", "cluster_smiles": "O[Si:1]([GeH3])([GeH3])[SiH3:2]", "etchant_smiles": "[FH:3]", "numbered_atoms": "1 is the centre, 2 leaves it, and 3 or an atom like it attacks. Protons on N, O, S and halogens are free to move, so the names are of the starting forms.", "total_charge": 0, "method": {"search": "A learned potential (OrbMol-v2), with a correction for the solvent that we fitted to DFT, searched at random for the complexes, intermediates and saddles, with protons passing directly or by way of the other molecules. It kept only paths on which the named etchant breaks the named bond, though a water may bind the centre too, and which leave the cluster's other bonds whole. So an attack by another of the molecules, on another bond or on a capping group may be faster. Most of that search ran on a quicker network that we taught to copy the potential, which then refined the lowest. All structures are closed shells, so no path by way of radicals, or of the solid's own electrons and holes, was searched.", "structures_and_vibrations": "B3LYP-D4 in PySCF, in a C-PCM continuum of water with SMD's radii (but at least 2 Å for metals), then converged the lowest candidates, followed each saddle downhill to both its ends by relaxations in short steps, and gave the vibrations, by differences of its forces. Its basis is def2-SVP on H to F, and def2-TZVP on heavier atoms without the main groups' f functions, with diffuse functions on N, chalcogens and halogens. Every structure, vibration and energy here is from DFT or beyond. ", "energies": "Final energies are single points by PySCF, in the def2-TZVPD basis with density fitting, in SMD's continuum of water at 25 °C, with SMD18's radii for Br and I and at least 2 Å for each metal. Elements past Kr have def2's scalar-relativistic core potentials, and there is no other relativity, no spin–orbit coupling and no counterpoise correction. The second continuum is C-PCM, with 1.2 times the van der Waals radii (1.32 Å for H, and at least 2.4 Å for metals) and no surface tensions. The values in a vacuum are on the same structures. There most ions with two or more negative charges don't bind their last electrons, which only the basis holds in. CCSD(T) is a composite estimate of its basis limit in a vacuum, with ωB97M-V's solvation energy added: Hartree–Fock in quadruple zeta, MP2's correlation extrapolated from triple and quadruple zeta (both by PySCF), and Psi4's DLPNO-CCSD(T) less its local MP2 in triple zeta, with its normal cut-offs, but for a tight one on pairs and looser ones on triples. The bases are jun-cc-pV(n+d)Z for H, B to F and Al to Cl, cc-pwCVnZ for the d block, and aug-cc-pwCVnZ less its highest diffuse shell for the heavier p block, with core potentials from Cu on. The d block's outer cores and the heavier p block's d shells are correlated, and other cores are frozen. On 14 small reactions of ours, the local approximation was 0.014 eV (0.6% of their mean size) from canonical CCSD(T) on average, and at most 0.04 eV (3%), and bound every complex a little too weakly.", "charges_and_bond_orders": "Charges, Wiberg's bond orders (both in intrinsic atomic orbitals) and frontier levels are ωB97M-V's in SMD. Atoms are numbered by their lines in that point's own structure, and angles are in degrees.", "free_energies": "A free energy adds to each method's energy the zero-point and thermal terms of a rigid rotor and harmonic oscillator, with Grimme's free-rotor entropy for soft modes, at 1 mol/L. Each state is the lowest arrangement that was found for it, with no symmetry number or entropy of conformers, so values are for one bond. Changes of conformer and of hydrogen bonds, the moves of protons away from an intermediate's centre or within the reactants' and products' complexes, and a metal's uptake of water are all taken to be fast.", "barriers_and_rates": "The barrier is the largest rise in free energy along the path, from the separate reactants, their complex, or any intermediate that is reached before that rise's top. B3LYP-D4, with estimated thermal terms, judges which minima off the path are so reached. But where such a minimum seemed deep enough to raise the barrier, and its way in lay within about 30 kJ/mol of that top, ωB97M-V at 25 °C settles it for all methods. Every method's barrier is along the path that is lowest by ωB97M-V, which needn't be its own lowest. Rates are Eyring's, with no tunnelling or recrossing. The continuum is that of pure water at 25 °C at every temperature, which is a rough stand-in for a hot or concentrated bath, and its own entropy is counted in the energy. Bringing molecules together costs a gas's entropy here, so a barrier from the separate reactants probably grows too fast with temperature, by roughly 15 kJ/mol in 100 K, and these rates give no reliable activation energy."}, "known_errors": "These calculations missed their check against measurements, in every method. On 31 measured rates of molecules in water, ωB97M-V's barriers are 13 kJ/mol (17%) off on average, which is over a hundredfold in rate. It orders 49 of 53 clearly different pairs of molecules' rates rightly, but its differences are about as far off as the measured ones are large. Against 19 etch rates of Si, Ge and their compounds, each taken as one site's barrier, it's 27 kJ/mol (30%) off, and orders only 16 of 21 clear pairs rightly, so it doesn't predict selectivities. Its 22 activation energies are 30 kJ/mol (51%) too low on average. No molecule tested an oxidation, fluoride's attack on Si, or any bond of Si or Ge but Si–O, and nothing tested HfO₂, ZrO₂, a low-k film or any III–V compound but AlN. For Si–Si and Si–H bonds, ωB97M-V's barriers are 4 kJ/mol (5%) off on average against five etch rates of silicon, in baths with no oxidant. In our own tests, three new searches in place of the one, with an earlier and less thorough way of following them up, moved 102 barriers by 4 kJ/mol (6%) on average, 13 of them by over 10, and by at most 26. Converging and vibrating the structures again in a triple-zeta basis on every atom moved 21 smaller cases' barriers by 1.2 kJ/mol (1.4%) on average, and by at most 4. The forces leave out the grid's response. Adding it, on a finer grid, moved 34 structures' free energies by 0.3 kJ/mol on average (0.4% of a typical barrier), and by at most 3.", "separate_reactants": {"about": "The zero of every level is the cluster alone at 1 mol/L, and the etchant together with its waters at 1 mol/L, each in the continuum.", "cluster": {"centre": "Si2", "centre's_charge": 0.59, "centre's_neighbours": [{"atoms": "Si2–Si3", "group": "SiH₃, which leaves", "length_ang": 2.346, "bond_order": 0.97, "charge": 0.39}, {"atoms": "Si2–O1", "group": "OH", "length_ang": 1.681, "bond_order": 0.74, "charge": -0.9, "hydrogen_bonds_accepted": 0, "angle_from_the_leaving_atom": 105}, {"atoms": "Si2–Ge4", "group": "GeH₃", "length_ang": 2.4, "bond_order": 0.94, "charge": 0.19, "angle_from_the_leaving_atom": 110}, {"atoms": "Si2–Ge5", "group": "GeH₃", "length_ang": 2.4, "bond_order": 0.94, "charge": 0.19, "angle_from_the_leaving_atom": 110}], "highest_filled_eV": -9.068, "lowest_empty_eV": 0.81}, "etchant_with_its_waters": {"molecules": "HF + 3 H₂O", "highest_filled_eV": -11.694}}, "mechanism": "associative: the centre takes a new group, and the bond breaks afterwards", "lowest_path_found": [{"point": "the reactants' complex", "molecules": "Ge₂Si₂H₁₀O + HF + 3 H₂O", "free_energy_at_25_C_kJ_per_mol": {"ωB97M-V": 20.3, "PBE0-D3(BJ)": 14.3, "r²SCAN-D4": 15.8, "LC-ωPBE-D3(BJ)": 17.9, "ωB97M-V in C-PCM": 23.7}, "energy_without_thermal_terms_by_ωB97M-V_kJ_per_mol": -34.4, "centre": "Si2", "centre's_charge": 0.58, "centre's_neighbours": [{"atoms": "Si2–Si5", "group": "SiH₃, which leaves", "length_ang": 2.346, "bond_order": 0.98, "charge": 0.39}, {"atoms": "Si2–O1", "group": "OH", "length_ang": 1.677, "bond_order": 0.74, "charge": -0.89, "hydrogen_bonds_accepted": 1, "angle_from_the_leaving_atom": 106}, {"atoms": "Si2–Ge3", "group": "GeH₃", "length_ang": 2.398, "bond_order": 0.95, "charge": 0.21, "angle_from_the_leaving_atom": 111}, {"atoms": "Si2–Ge4", "group": "GeH₃", "length_ang": 2.402, "bond_order": 0.94, "charge": 0.18, "angle_from_the_leaving_atom": 110}]}, {"point": "saddle 1", "what": "Between the two ends of its descents, Si2–F6 forms, H22 moves from O7 to O8 and H24 moves from F6 to O7.", "unstable_mode_per_cm": "245i", "that_mode_mostly_changes": ["O8–H22", "O7–H22"], "free_energy_at_25_C_kJ_per_mol": {"ωB97M-V": 60.2, "PBE0-D3(BJ)": 61.1, "r²SCAN-D4": 53.0, "LC-ωPBE-D3(BJ)": 65.4, "ωB97M-V in C-PCM": 69.6}, "energy_without_thermal_terms_by_ωB97M-V_kJ_per_mol": 1.8, "centre": "Si2", "centre's_charge": 0.79, "centre's_neighbours": [{"atoms": "Si2–Si5", "group": "SiH₃, which leaves", "length_ang": 2.348, "bond_order": 0.94, "charge": 0.35}, {"atoms": "Si2–O1", "group": "OH", "length_ang": 1.711, "bond_order": 0.67, "charge": -0.86, "hydrogen_bonds_accepted": 1, "angle_from_the_leaving_atom": 121}, {"atoms": "Si2–Ge3", "group": "GeH₃", "length_ang": 2.404, "bond_order": 0.91, "charge": 0.15, "angle_from_the_leaving_atom": 117}, {"atoms": "Si2–Ge4", "group": "GeH₃", "length_ang": 2.502, "bond_order": 0.78, "charge": 0.03, "angle_from_the_leaving_atom": 94}, {"atoms": "Si2–F6", "group": "F", "length_ang": 1.916, "bond_order": 0.3, "charge": -0.63, "hydrogen_bonds_accepted": 1, "angle_from_the_leaving_atom": 89}], "other_changing_bonds": [{"atoms": "F6–H24", "length_ang": 1.504, "bond_order": 0.16}, {"atoms": "O7–H22", "length_ang": 1.149, "bond_order": 0.48}, {"atoms": "O8–H22", "length_ang": 1.278, "bond_order": 0.36}]}, {"point": "intermediate 1", "what": "an adduct", "molecules": "Ge₂Si₂H₁₀OF⁻ + H₃O⁺ + 2 H₂O", "free_energy_at_25_C_kJ_per_mol": {"ωB97M-V": 55.6, "PBE0-D3(BJ)": 56.8, "r²SCAN-D4": 50.5, "LC-ωPBE-D3(BJ)": 65.1, "ωB97M-V in C-PCM": 65.2}, "energy_without_thermal_terms_by_ωB97M-V_kJ_per_mol": -6.4, "centre": "Si2", "centre's_charge": 0.86, "centre's_neighbours": [{"atoms": "Si2–Si5", "group": "SiH₃, which leaves", "length_ang": 2.349, "bond_order": 0.93, "charge": 0.34}, {"atoms": "Si2–O1", "group": "OH", "length_ang": 1.729, "bond_order": 0.64, "charge": -0.83, "hydrogen_bonds_accepted": 1, "angle_from_the_leaving_atom": 122}, {"atoms": "Si2–Ge3", "group": "GeH₃", "length_ang": 2.578, "bond_order": 0.71, "charge": -0.04, "angle_from_the_leaving_atom": 89}, {"atoms": "Si2–Ge4", "group": "GeH₃", "length_ang": 2.404, "bond_order": 0.91, "charge": 0.16, "angle_from_the_leaving_atom": 119}, {"atoms": "Si2–F6", "group": "F", "length_ang": 1.791, "bond_order": 0.38, "charge": -0.64, "hydrogen_bonds_accepted": 1, "angle_from_the_leaving_atom": 92}]}, {"point": "saddle 2", "what": "Between the two ends of its descents, Si2–Si5 breaks, H10 moves from O1 to Si5 and H20 moves from O8 to O1.", "unstable_mode_per_cm": "65i", "that_mode_mostly_changes": ["Si2–Si5", "Si5–H10"], "free_energy_at_25_C_kJ_per_mol": {"ωB97M-V": 94.2, "PBE0-D3(BJ)": 99.2, "r²SCAN-D4": 97.3, "LC-ωPBE-D3(BJ)": 111.8, "ωB97M-V in C-PCM": 109.1}, "energy_without_thermal_terms_by_ωB97M-V_kJ_per_mol": 38.6, "centre": "Si2", "centre's_charge": 1.15, "centre's_neighbours": [{"atoms": "Si2–Si5", "group": "SiH₃, which leaves", "length_ang": 3.523, "bond_order": 0.11, "charge": -0.26}, {"atoms": "Si2–O1", "group": "OH", "length_ang": 1.679, "bond_order": 0.69, "charge": -0.87, "hydrogen_bonds_accepted": 1, "angle_from_the_leaving_atom": 68}, {"atoms": "Si2–Ge3", "group": "GeH₃", "length_ang": 2.402, "bond_order": 0.92, "charge": 0.16, "angle_from_the_leaving_atom": 78}, {"atoms": "Si2–Ge4", "group": "GeH₃", "length_ang": 2.396, "bond_order": 0.93, "charge": 0.19, "angle_from_the_leaving_atom": 81}, {"atoms": "Si2–F6", "group": "F", "length_ang": 1.644, "bond_order": 0.59, "charge": -0.59, "hydrogen_bonds_accepted": 0, "angle_from_the_leaving_atom": 168}], "other_changing_bonds": [{"atoms": "Si5–H10", "length_ang": 2.391, "bond_order": 0.12}]}, {"point": "the products' complex", "molecules": "Ge₂SiH₇OF + SiH₄ + 3 H₂O", "free_energy_at_25_C_kJ_per_mol": {"ωB97M-V": -89.8, "PBE0-D3(BJ)": -65.8, "r²SCAN-D4": -78.3, "LC-ωPBE-D3(BJ)": -75.4, "ωB97M-V in C-PCM": -85.2}, "energy_without_thermal_terms_by_ωB97M-V_kJ_per_mol": -136.1, "centre": "Si2", "centre's_charge": 1.18, "centre's_neighbours": [{"atoms": "Si2–Si5", "group": "SiH₄, which leaves", "length_ang": 4.502, "bond_order": 0, "charge": 0.56}, {"atoms": "Si2–O1", "group": "OH", "length_ang": 1.64, "bond_order": 0.8, "charge": -0.9, "hydrogen_bonds_accepted": 1}, {"atoms": "Si2–Ge3", "group": "GeH₃", "length_ang": 2.393, "bond_order": 0.94, "charge": 0.18}, {"atoms": "Si2–Ge4", "group": "GeH₃", "length_ang": 2.4, "bond_order": 0.92, "charge": 0.17}, {"atoms": "Si2–F6", "group": "F", "length_ang": 1.644, "bond_order": 0.59, "charge": -0.59, "hydrogen_bonds_accepted": 0}]}], "barrier": {"at_25_C_kJ_per_mol": {"ωB97M-V": 94.2, "PBE0-D3(BJ)": 99.2, "r²SCAN-D4": 97.3, "LC-ωPBE-D3(BJ)": 111.8, "ωB97M-V in C-PCM": 109.1}, "range_over_the_methods_kJ_per_mol": 17.6, "that_range_as_percent_of_ωB97M-V's_barrier": 19, "by_ωB97M-V_it_runs": "from the separate reactants to saddle 2", "its_parts_by_ωB97M-V_kJ_per_mol": {"energy_in_a_vacuum": 84.6, "the_continuum": -46.0, "zero_point_energy": 4.2, "thermal_enthalpy": 0.3, "minus_T_times_entropy": 51.0}, "the_same_rise_by_the_structures'_B3LYP-D4_kJ_per_mol": 112.6}, "rates": [{"celsius": 25, "barrier_by_ωB97M-V_kJ_per_mol": 94.2, "log10_of_the_rate_per_second_with_1_mol_per_L_of_etchant": {"ωB97M-V": -3.7, "PBE0-D3(BJ)": -4.6, "r²SCAN-D4": -4.3, "LC-ωPBE-D3(BJ)": -6.8, "ωB97M-V in C-PCM": -6.3}, "log10_of_the_dilute_rate_constant_from_the_separate_reactants_by_ωB97M-V_L_per_mol_s": -3.7}, {"celsius": 80, "barrier_by_ωB97M-V_kJ_per_mol": 104.0, "log10_of_the_rate_per_second_with_1_mol_per_L_of_etchant": {"ωB97M-V": -2.5, "PBE0-D3(BJ)": -3.3, "r²SCAN-D4": -3.0, "LC-ωPBE-D3(BJ)": -5.1, "ωB97M-V in C-PCM": -4.7}}], "another_path": {"mechanism": "associative: the centre takes a new group, and the bond breaks afterwards", "points": ["the reactants' complex", "saddle 1", "intermediate 1", {"point": "saddle 3", "what": "Between the two ends of its descents, Si2–Si5 breaks.", "unstable_mode_per_cm": "64i", "that_mode_mostly_changes": ["Si2–Si5"], "free_energy_at_25_C_kJ_per_mol": {"ωB97M-V": 95.2, "PBE0-D3(BJ)": 98.7, "r²SCAN-D4": 94.7, "LC-ωPBE-D3(BJ)": 111.2, "ωB97M-V in C-PCM": 108.1}, "energy_without_thermal_terms_by_ωB97M-V_kJ_per_mol": 42.0, "centre": "Si2", "centre's_charge": 1.14, "centre's_neighbours": [{"atoms": "Si2–Si5", "group": "SiH₃, which leaves", "length_ang": 3.427, "bond_order": 0.14, "charge": -0.28}, {"atoms": "Si2–O1", "group": "OH", "length_ang": 1.674, "bond_order": 0.7, "charge": -0.87, "hydrogen_bonds_accepted": 1, "angle_from_the_leaving_atom": 77}, {"atoms": "Si2–Ge3", "group": "GeH₃", "length_ang": 2.403, "bond_order": 0.92, "charge": 0.18, "angle_from_the_leaving_atom": 78}, {"atoms": "Si2–Ge4", "group": "GeH₃", "length_ang": 2.397, "bond_order": 0.92, "charge": 0.17, "angle_from_the_leaving_atom": 79}, {"atoms": "Si2–F6", "group": "F", "length_ang": 1.652, "bond_order": 0.58, "charge": -0.6, "hydrogen_bonds_accepted": 0, "angle_from_the_leaving_atom": 175}]}, {"point": "intermediate 2", "what": "an intermediate with the bond broken and a new group on the centre", "molecules": "Ge₂SiH₇OF + SiH₃⁻ + H₃O⁺ + 2 H₂O", "free_energy_at_25_C_kJ_per_mol": {"ωB97M-V": 85.2, "PBE0-D3(BJ)": 84.9, "r²SCAN-D4": 76.3, "LC-ωPBE-D3(BJ)": 98.6, "ωB97M-V in C-PCM": 104.7}, "energy_without_thermal_terms_by_ωB97M-V_kJ_per_mol": 37.6, "centre": "Si2", "centre's_charge": 1.16, "centre's_neighbours": [{"atoms": "Si2–Si5", "group": "SiH₃, which leaves", "length_ang": 4.168, "bond_order": 0, "charge": -0.19}, {"atoms": "Si2–O1", "group": "OH", "length_ang": 1.649, "bond_order": 0.78, "charge": -0.88, "hydrogen_bonds_accepted": 1, "angle_from_the_leaving_atom": 43}, {"atoms": "Si2–Ge3", "group": "GeH₃", "length_ang": 2.399, "bond_order": 0.93, "charge": 0.17, "angle_from_the_leaving_atom": 71}, {"atoms": "Si2–Ge4", "group": "GeH₃", "length_ang": 2.395, "bond_order": 0.94, "charge": 0.18, "angle_from_the_leaving_atom": 139}, {"atoms": "Si2–F6", "group": "F", "length_ang": 1.643, "bond_order": 0.59, "charge": -0.59, "hydrogen_bonds_accepted": 0, "angle_from_the_leaving_atom": 110}]}, {"point": "saddle 4", "what": "Between the two ends of its descents, H22 moves from O8 to O7 and H25 moves from O7 to Si5.", "unstable_mode_per_cm": "343i", "that_mode_mostly_changes": ["O8–H22", "O7–H22"], "free_energy_at_25_C_kJ_per_mol": {"ωB97M-V": 84.9, "PBE0-D3(BJ)": 83.9, "r²SCAN-D4": 76.2, "LC-ωPBE-D3(BJ)": 97.9, "ωB97M-V in C-PCM": 102.4}, "energy_without_thermal_terms_by_ωB97M-V_kJ_per_mol": 38.9, "note": "By ωB97M-V, with the thermal terms, it lies under a neighbouring minimum, and so is no barrier from that side.", "centre": "Si2", "centre's_charge": 1.17, "centre's_neighbours": [{"atoms": "Si2–Si5", "group": "SiH₃, which leaves", "length_ang": 4.257, "bond_order": 0, "charge": -0.21}, {"atoms": "Si2–O1", "group": "OH", "length_ang": 1.648, "bond_order": 0.78, "charge": -0.88, "hydrogen_bonds_accepted": 1, "angle_from_the_leaving_atom": 44}, {"atoms": "Si2–Ge3", "group": "GeH₃", "length_ang": 2.399, "bond_order": 0.93, "charge": 0.17, "angle_from_the_leaving_atom": 71}, {"atoms": "Si2–Ge4", "group": "GeH₃", "length_ang": 2.393, "bond_order": 0.94, "charge": 0.18, "angle_from_the_leaving_atom": 141}, {"atoms": "Si2–F6", "group": "F", "length_ang": 1.641, "bond_order": 0.59, "charge": -0.59, "hydrogen_bonds_accepted": 0, "angle_from_the_leaving_atom": 107}], "other_changing_bonds": [{"atoms": "Si5–H25", "length_ang": 2.256, "bond_order": 0.19}, {"atoms": "O7–H22", "length_ang": 1.159, "bond_order": 0.47}, {"atoms": "O7–H25", "length_ang": 1.029, "bond_order": 0.66}, {"atoms": "O8–H22", "length_ang": 1.264, "bond_order": 0.37}]}, "the products' complex"], "barrier_at_25_C_kJ_per_mol": {"ωB97M-V": 95.2, "PBE0-D3(BJ)": 98.7, "r²SCAN-D4": 94.7, "LC-ωPBE-D3(BJ)": 111.2, "ωB97M-V in C-PCM": 108.1}}, "net_reaction": {"about": "That bond's reaction with the neutral reagent, between separate molecules in the continuum with no explicit water, each at 1 mol/L but for water, which is pure. Against eight measured equilibria, ωB97M-V's net reactions are 28 kJ/mol (109%) too favourable for the four in which HF replaces a borate's OH, and 6 (47%) off on average for the rest. Against the NBS tables (Wagman et al., J. Phys. Chem. Ref. Data 11, Suppl. 2, 1982), ωB97M-V in SMD hydrates a lone HF 14 kJ/mol (43%) too weakly, and a water 4 kJ/mol (16%) too strongly, which by itself makes the side with HF too high.", "smiles": "F + O[Si]([SiH3])([GeH3])[GeH3] >> O[Si](F)([GeH3])[GeH3] + [SiH4]", "free_energy_at_25_C_kJ_per_mol": {"ωB97M-V": -136.1, "PBE0-D3(BJ)": -110.9, "r²SCAN-D4": -128.9, "LC-ωPBE-D3(BJ)": -119.7, "CCSD(T)": -128.0, "ωB97M-V in C-PCM": -136.0}, "energy_without_thermal_terms_by_ωB97M-V_kJ_per_mol": -128.7}, "other_saddles_or_held_points": {"about": "These are the structures' own B3LYP-D4 energies, with no thermal terms, above the reactants' complex. None is on the paths above.", "list": [{"between": ["the reactants' complex", "an adduct"], "is_a_saddle": true, "energy_kJ_per_mol": 66.0, "changing_bonds_ang": ["O–H 1.58", "Si–F 1.94", "F–H 1.51", "O–H 1.18", "O–H 1.24"]}, {"between": ["intermediate 2", "an adduct"], "is_a_saddle": true, "energy_kJ_per_mol": 106.6, "changing_bonds_ang": ["O–H 1.49", "Si–Si 3.34", "O–H 1.04"]}]}, "starts_in_the_search": 8427, "series": ["Si(OH)–SiH₃, with SiH₃ or GeH₃ on the centre, in which what changes is the number of GeH₃ groups on the centre", "Si(GeH₃)₂(OH)–SiH₃ with each etchant"], "structures_ang": {"the separate cluster": ["O -1.210 1.393 1.135", "Si -0.273 0.333 0.229", "Si 0.037 1.386 -1.844", "Ge -1.386 -1.772 -0.071", "Ge 1.848 -0.059 1.283", "H -1.451 1.127 2.036", "H 0.862 0.504 -2.712", "H 0.740 2.688 -1.684", "H -1.265 1.635 -2.519", "H -1.662 -2.449 1.289", "H -2.736 -1.600 -0.801", "H -0.504 -2.723 -0.908", "H 2.630 1.258 1.482", "H 1.662 -0.716 2.669", "H 2.707 -1.005 0.417"], "the reactants' complex": ["O -0.996 0.588 -0.694", "Si 0.526 1.154 -0.276", "Ge 0.333 3.187 0.982", "Ge 1.690 -0.460 1.069", "Si 1.677 1.498 -2.290", "F -2.038 -2.555 1.829", "O -2.560 0.088 1.399", "O -0.646 -3.376 0.054", "O -1.052 -1.792 -2.040", "H -1.617 0.415 0.072", "H -0.467 2.942 2.281", "H -0.394 4.285 0.176", "H 1.729 3.718 1.373", "H 3.032 0.120 1.565", "H 1.999 -1.754 0.281", "H 0.852 -0.850 2.306", "H 3.060 1.957 -1.994", "H 1.754 0.232 -3.070", "H 1.004 2.525 -3.130", "H -1.043 -0.895 -1.624", "H -2.383 -0.851 1.629", "H -2.243 0.599 2.160", "H 0.289 -3.283 0.301", "H -1.429 -2.903 1.068", "H -0.766 -2.799 -0.759", "H -0.313 -1.788 -2.668"], "saddle 1": ["O 0.593 0.262 1.497", "Si 0.588 -0.874 0.218", "Ge -0.397 -0.368 -1.916", "Ge 2.860 -0.059 -0.440", "Si 1.299 -3.087 0.552", "F -1.141 -1.372 0.876", "O -3.026 0.299 0.858", "O -2.256 2.335 -0.213", "O 0.150 2.838 0.707", "H -0.157 0.155 2.104", "H 0.352 -1.148 -3.025", "H -0.245 1.132 -2.274", "H -1.901 -0.706 -2.063", "H 3.414 -0.640 -1.778", "H 3.994 -0.377 0.588", "H 2.976 1.485 -0.635", "H 0.223 -4.117 0.600", "H 2.052 -3.184 1.837", "H 2.246 -3.479 -0.531", "H -1.338 2.568 0.142", "H -3.774 -0.070 0.358", "H -2.658 1.249 0.328", "H -2.141 2.187 -1.167", "H -2.287 -0.399 0.853", "H 0.414 1.947 1.047", "H 0.161 3.424 1.479"], "intermediate 1": ["O -1.430 -0.535 0.374", "Si -0.603 0.924 -0.045", "Ge -0.421 1.595 2.438", "Ge 1.793 0.862 -0.223", "Si -1.741 2.935 -0.473", "F -0.795 0.387 -1.743", "O 1.763 -2.960 0.879", "O 0.114 -1.883 -2.814", "O -0.426 -2.747 -0.470", "H -1.619 -0.640 1.318", "H -0.128 0.420 3.433", "H -1.662 2.289 3.094", "H 0.731 2.605 2.745", "H 2.346 0.352 -1.578", "H 2.402 2.266 0.014", "H 2.411 -0.047 0.873", "H -1.908 3.317 -1.906", "H -3.108 2.877 0.121", "H -1.025 4.051 0.207", "H -0.189 -2.521 -1.446", "H 2.174 -2.078 0.921", "H 2.427 -3.527 0.455", "H -0.217 -0.981 -2.588", "H -0.467 -2.208 -3.520", "H 0.452 -2.857 0.043", "H -0.871 -1.895 -0.110"], "saddle 2": ["O -0.884 1.148 -0.833", "Si -1.725 0.000 0.058", "Ge -0.355 -1.852 0.736", "Ge -3.129 0.969 1.740", "Si 0.734 1.611 2.000", "F -2.717 -0.592 -1.113", "O 2.982 0.429 -0.760", "O 1.022 0.305 -2.402", "O 0.481 -2.124 -3.048", "H -0.316 1.614 -0.148", "H -0.668 -2.243 2.193", "H -0.641 -3.079 -0.163", "H 1.145 -1.524 0.626", "H -3.231 2.496 1.551", "H -2.565 0.675 3.142", "H -4.555 0.375 1.660", "H 0.916 2.889 2.806", "H 0.646 0.635 3.163", "H 2.217 1.375 1.689", "H 0.231 0.642 -1.863", "H 2.647 0.756 0.101", "H 3.655 1.075 -1.030", "H 1.830 0.344 -1.764", "H 0.836 -0.674 -2.644", "H 1.242 -2.602 -3.415", "H 0.201 -2.649 -2.278"], "the products' complex": ["O -0.237 -1.295 -0.837", "Si -1.819 -0.902 -0.659", "Ge -2.337 0.828 -2.229", "Ge -2.393 -0.504 1.638", "Si 0.957 1.962 1.429", "F -2.698 -2.214 -1.116", "O 1.315 -2.080 1.117", "O 3.388 -0.624 0.109", "O 1.811 0.137 -2.024", "H 2.325 2.446 1.118", "H -3.848 1.133 -2.211", "H -1.937 0.391 -3.653", "H -1.570 2.114 -1.871", "H -1.995 0.927 2.048", "H -1.661 -1.499 2.562", "H -3.913 -0.661 1.842", "H 0.229 1.693 0.168", "H 1.040 0.720 2.233", "H 0.235 3.002 2.202", "H 2.916 -0.309 -0.702", "H 0.304 -1.643 -0.059", "H 1.024 -1.650 1.937", "H 2.127 -1.582 0.838", "H 4.132 -1.152 -0.218", "H 1.009 -0.319 -1.680", "H 1.595 1.081 -1.983"], "saddle 3": ["O -0.510 -1.200 -0.865", "Si -0.006 0.230 -1.574", "Ge -1.757 1.385 -2.745", "Ge 1.546 1.571 -0.333", "Si -1.999 1.296 1.001", "F 0.914 -0.429 -2.778", "O 1.291 -3.131 -0.309", "O 0.158 -0.760 2.650", "O 2.170 -1.931 1.693", "H -1.050 -0.998 -0.073", "H -3.151 1.056 -2.177", "H -1.734 0.966 -4.233", "H -1.544 2.909 -2.675", "H 0.910 2.918 0.057", "H 2.039 0.870 0.945", "H 2.789 1.875 -1.209", "H -1.955 1.880 2.407", "H -2.113 2.601 0.235", "H -3.465 0.892 0.973", "H -0.339 -0.205 1.993", "H 0.868 -3.973 -0.078", "H 1.826 -2.475 0.849", "H 0.559 -2.519 -0.580", "H 0.393 -0.151 3.369", "H 2.808 -1.267 1.374", "H 1.351 -1.409 2.086"], "intermediate 2": ["O -1.247 -0.383 0.122", "Si -1.198 1.139 -0.511", "Ge -0.037 2.675 0.921", "Ge -0.396 1.014 -2.764", "Si -0.497 -0.669 3.178", "F -2.750 1.671 -0.591", "O 2.095 -0.702 0.779", "O 1.700 -2.006 -1.518", "O -0.696 -2.477 -1.209", "H -0.936 -0.522 1.140", "H 1.451 2.290 1.030", "H -0.124 4.089 0.309", "H -0.648 2.716 2.335", "H -1.068 -0.152 -3.517", "H -0.685 2.327 -3.518", "H 1.127 0.780 -2.755", "H -1.669 -0.032 3.900", "H 0.639 0.019 3.911", "H -0.470 -2.012 3.885", "H -1.000 -1.650 -0.673", "H 2.259 0.247 0.650", "H 1.899 -1.489 -0.684", "H 0.361 -2.303 -1.408", "H 1.810 -1.373 -2.247", "H 1.256 -0.729 1.291", "H -1.175 -2.469 -2.058"], "saddle 4": ["O -1.260 -0.320 -0.016", "Si -1.269 1.238 -0.555", "Ge 0.000 2.716 0.844", "Ge -0.647 1.201 -2.865", "Si -0.416 -0.724 3.126", "F -2.825 1.754 -0.472", "O 1.977 -0.678 0.910", "O 1.905 -2.089 -1.059", "O -0.614 -2.377 -1.699", "H -0.889 -0.510 0.906", "H 1.500 2.367 0.764", "H -0.183 4.162 0.339", "H -0.453 2.644 2.315", "H -1.496 0.174 -3.642", "H -0.826 2.589 -3.510", "H 0.836 0.794 -2.971", "H 0.395 0.055 4.144", "H -0.511 -2.057 3.843", "H -1.793 -0.172 3.443", "H -0.959 -1.662 -1.112", "H 2.076 0.250 0.629", "H 1.915 -1.357 -0.028", "H 2.280 -2.959 -0.846", "H 0.950 -2.246 -1.355", "H 1.112 -0.717 1.467", "H -0.807 -2.077 -2.601"]}, "run_times": ["search by a learned potential (OrbMol-v2) plus a model of solvation (26 atoms): 727 s on 32 vCPUs (Intel Xeon).", "convergence of saddles, with the descents to their ends, by B3LYP-D4 in C-PCM water, in PySCF, 8 runs (26 atoms): 536 to 2,199 s each on 8 vCPUs (AMD EPYC, Intel Xeon).", "relaxation of the lowest candidates by B3LYP-D4 in C-PCM water, in PySCF, 6 runs (15 to 26 atoms): 108 to 514 s each on 8 vCPUs (AMD EPYC).", "vibrations by B3LYP-D4 in C-PCM water, in PySCF, 11 runs (12 to 26 atoms): 107 to 1,248 s each on 16 vCPUs (AMD EPYC, Intel Xeon).", "def2-TZVPD single points in PySCF, in four functionals in SMD water, and in ωB97M-V also in C-PCM and a vacuum, 15 runs (2 to 26 atoms): 11 to 1,267 s each on 4 vCPUs (AMD EPYC, Intel Xeon).", "search by a learned potential (OrbMol-v2) plus a model of solvation, 3 runs (11 to 15 atoms): 99 to 238 s each on 16 vCPUs (AMD EPYC).", "relaxation of the lowest candidates by B3LYP-D4 in C-PCM water, in PySCF, 4 runs (2 to 12 atoms): 12 to 159 s each on 4 vCPUs (AMD EPYC).", "vibrations by B3LYP-D4 in C-PCM water, in PySCF, 3 runs (2 to 11 atoms): 7 to 113 s each on 4 vCPUs (AMD EPYC).", "search by a learned potential (OrbMol-v2) plus a model of solvation, 2 runs (2 to 5 atoms): 11 to 16 s each on 4 vCPUs (AMD EPYC)."]}